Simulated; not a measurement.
{"formula": "Th2Tl", "space_group": "I4/mcm", "property": "optical response and colour of a metal", "method": {"name": "r²SCAN", "program": "dft", "known_error": "In our tests on 21 metals, its reflectance near 633 nm missed the measured one by 4 percentage points in the median, but by 19 to 28 in copper, TiN and AuAl₂, and in an earlier test by 38 in VN."}, "notes": ["The spectrum is that of independent particles, without local fields or spin–orbit coupling. The free electrons' damping isn't calculated, but taken as 0.1 eV. The transitions between bands are smeared by 0.1 eV, and their lifetimes, which would smooth peaks and dips, are left out.", "A reflectance is a flat surface's at normal incidence, and the colour is that of its mirror reflection in daylight. They and ε are means over polarisations. The film is free-standing and has that mean ε, and the sunlight is AM1.5G. The sphere is far smaller than the wavelength, and a value for a range is a mean over photon energy. The dip is the lowest clear local minimum from 390 to 750 nm, and its place is only rough.", "The lowest plasmon is taken as the first energy at which ε₁ rises through zero with an ε₂ under 2, or under 5 if that zero is sharp. The strongest peak of energy loss can lie far higher. Over 8 eV ε₁ often grazes zero, so the plasmon can be many eV wide, and another zero could have counted. Its energy hasn't been tested against measurement."], "values": {"unscreened_plasma_energy_of_free_electrons_eV": 3.5, "least_unscreened_plasma_energy_over_polarisations_eV": 3.15, "polarisation_of_plasmon_and_onset": "along c", "lowest_plasmon_eV": 13.11, "interband_onset_eV": null, "reflectance_percent": {"450 nm": 66, "550 nm": 69, "633 nm": 67, "650 nm": 66}, "permittivity_at_633_nm": {"ε1": -11, "ε2": 27}, "dip_in_reflectance": {"wavelength_nm": 720, "reflectance_percent": 65}, "interband_ε2": {"0.5 eV": 108, "0.75 eV": 66, "1 eV": 50, "1.25 eV": 40, "1.5 eV": 33, "2 eV": 27, "3 eV": 9.1, "5 eV": 9.3}, "plasmonic_quality_−ε1/ε2_at_633_nm": 0.4, "colour_CIELAB": {"L*": 86, "a*": -3, "b*": 2, "C*": 3}, "sunlight_absorbed_by_an_opaque_piece_percent": 32, "daylight_through_a_10_nm_film_percent": 18, "width_of_hyperbolic_range_eV": 0.0, "absorption_of_a_small_sphere_in_water_um2_per_um3": {"400 to 700 nm": 16, "700 to 1350 nm": 3.8}, "mean_interband_ε2_from_800_to_2500_nm": 55}, "structure": {"cell": {"a": 7.789, "c": 6.18}, "sites": [["Th", "8h", 0.1516, 0.6516, 0], ["Tl", "4a", 0, 0, 0.25]], "relaxed_in": "r²SCAN", "starting_structure": "a calculated one from the Materials Project"}, "ground_state": {"method": "r²SCAN", "program": "dft", "energy_above_hull_meV_per_atom": 3, "magnetic_order": "none"}, "notes_on_the_results": {"notes": ["The free electrons' plasma energy is 3.50 eV (3.2 across c and 4.1 along c). The plasmon is given for light polarised along c, where the crystal conducts best. That polarisation's ε₁ first rises through zero at 4.37 eV, but with an ε₂ of 5.2 that is too damped to count as a plasmon. The lowest zero that is sharp, or has little loss, is the plasmon at 13.11 eV.", "Up to 8 eV, the mean ε₂ of the transitions between bands has a local peak of 9.4 at 5.0 eV. For light polarised along c, the ε₂ of the transitions between bands is already over 1 at 0.3 eV, the lowest energy that is looked at, so no onset is given. A clear window, in which it stays under 1 just above the plasmon, is looked for only where the plasmon lies under 5 eV.", "At 633 nm, depending on the polarisation, it reflects 64% across c and 73% along c, a contrast of 10 points by the unrounded values.", "Between 0.5 and 5 eV, a small sphere of it in water absorbs with its most prominent peak at 4.00 eV, where its cross-section for each volume is 68 μm² per μm³ and ε is −3.1 + 4.7i for the polarisation that absorbs most. The sphere's plasmon needs ε₁ near −3.5 and a small ε₂.", "From 4.13 eV to 4.36 eV, ε₁ is negative for one polarisation and positive for another, and that is the widest of several such stretches. But to count as hyperbolic it has to be larger in size than ε₂ in both, and no such range is 0.05 eV wide. Within that stretch it comes nearest at 4.24 eV, where ε is 0.30 + 7.1i across c and −1.1 + 4.6i along c."]}, "run_times": {"this_property": ["r²SCAN single point with independent-particle optics (6 atoms, 7×7×7 k-mesh, 99 empty bands): 8.0 min on 4 vCPUs (AMD EPYC)."]}}